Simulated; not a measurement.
{"formula": "TbTiGe", "space_group": "P4/nmm", "property": "Bader charges", "method": {"name": "r²SCAN, with Bader's analysis of the density", "program": "our DFT code", "known_error": "In our tests on ten compounds of lanthanides with 4f in the core, our DFT code's charge on the lanthanide was 0.03 to 0.08 e higher than VASP's, and no other element's differed by more."}, "notes": ["A Bader charge is not an oxidation state: in a salt it's usually smaller, and in an alloy it also counts how the atoms share the space.", "Our own script averages the atoms' charges, and gives any maximum of the density on a bond between two like atoms of a non-metal or metalloid to those atoms.", "Electrons between the atoms, as in an electride, count as an atom's unless the density has a maximum there.", "The remaining notes are on the crystal's structure and ground state.", "Tb is calculated as trivalent, with its 4f electrons held in the core, so their moment and levels are left out. Its PAW file is pslibrary's, regenerated with an added f projector that was set by agreement with VASP.", "r²SCAN can give a metal moments that are too large, or that the real one lacks, and can choose the wrong order."], "values": {"mean_charges_e": {"Tb": 1.36, "Ti": 0.78, "Ge": -2.15}, "mean_basin_volumes_Å3": {"Tb": 19.4, "Ti": 14.4, "Ge": 29.7}}, "structure": {"origin_choice": 2, "cell": {"a": 4.044, "c": 7.764}, "sites": [["Tb", "2c", 0.25, 0.25, 0.3484], ["Ti", "2a", 0.75, 0.25, 0], ["Ge", "2c", 0.25, 0.25, 0.7601]], "relaxed_in": "r²SCAN", "starting_structure": "a measured one from the Crystallography Open Database"}, "ground_state": {"method": "r²SCAN", "program": "our DFT code", "energy_above_hull_meV_per_atom": 0, "magnetic_order_without_4f_moments": "ferromagnetic"}, "run_times": {"this_property": ["Our DFT code, r²SCAN single point with Bader charges (6 atoms, 784 k-points, spin-polarised): 61 s on 4 vCPUs (AMD EPYC)."]}}